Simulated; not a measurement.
{"formula": "Au4In", "space_group": "P2_1/c", "property": "Bader charges", "method": {"name": "r²SCAN, with Bader's analysis of the density", "program": "our DFT code", "known_error": "In our tests on over 100 crystals, our DFT code's and VASP's mean charges of an element differed by 0.01 e in the median, and by about 0.3 e at most, in perchlorates, where our DFT code's match a calculation with all the electrons."}, "notes": ["Sites are numbered by element in the order of the structure's list, and are given only where an element's atoms differ by 0.05 e or more.", "A Bader charge is not an oxidation state: in a salt it's usually smaller, and in an alloy it also counts how the atoms share the space.", "Our own script averages the atoms' charges, and gives any maximum of the density on a bond between two like atoms of a non-metal or metalloid to those atoms.", "Electrons between the atoms, as in an electride, count as an atom's unless the density has a maximum there.", "The values leave out spin–orbit coupling."], "caution": "The crystal's structure or ground state is in some doubt; see the notes after the results.", "values": {"mean_charges_e": {"Au": -0.21, "In": 0.85}, "charges_of_unlike_sites_e": {"Au1": -0.18, "Au2": -0.25}, "mean_basin_volumes_Å3": {"Au": 20.5, "In": 19.4}}, "structure": {"cell": {"a": 4.086, "b": 5.663, "c": 9.596, "beta": 114.15}, "sites": [["Au", "4e", 0.1542, 0.0658, 0.4003], ["Au", "4e", 0.4858, 0.2151, 0.7324], ["In", "2a", 0, 0, 0]], "relaxed_in": "r²SCAN", "starting_structure": "a calculated one from the Alexandria database"}, "ground_state": {"method": "r²SCAN", "program": "our DFT code", "energy_above_hull_meV_per_atom": 51, "magnetic_order": "none"}, "notes_on_the_results": {"notes": ["The remaining notes are on the crystal's structure and ground state.", "Another structure of this formula, one from Alexandria in space group P-1, lies 48 meV per atom below the crystal."]}, "run_times": {"this_property": ["Our DFT code, r²SCAN single point with Bader charges (10 atoms, 432 k-points): 17 s on 16 vCPUs (Intel Xeon)."]}}